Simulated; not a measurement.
{"formula": "Sr2AuZnN", "space_group": "P2_1/m", "property": "plasma frequency and Fermi velocity", "method": {"name": "r²SCAN", "program": "The DFT code and BoltzTraP2 26.3.1", "known_error": "In our tests on 28 metals, its plasma frequencies missed the measured ones by 13% in the median and were mostly too high, most of all in the magnets Fe and FeSn, at 1.7 and 2.6 times the measured."}, "notes": ["BoltzTraP2 interpolated the bands from 4992 irreducible k-points. The sums over the Fermi surface are at 300 K, without spin–orbit coupling. The plasma frequency is Drude's, unscreened. All electrons are taken to have one mean free path λ, which isn't calculated. Correlations that make electrons heavier are left out."], "structure": {"cell": {"a": 7.187, "b": 4.013, "c": 8.534, "beta": 108.4}, "sites": [["Sr", "2e", 0.1781, 0.25, 0.3768], ["Sr", "2e", 0.1954, 0.25, 0.9616], ["Au", "2e", 0.6864, 0.25, 0.303], ["Zn", "2e", 0.5455, 0.25, 0.7428], ["N", "2e", 0.8247, 0.25, 0.8316]], "relaxed_in": "r²SCAN", "starting_structure": "a calculated one from the Alexandria database"}, "values": {"plasma_frequency_eV": 2.26, "rms_fermi_velocity_1e5_m_per_s": 3.67, "resistivity_times_mean_free_path_1e-16_ohm_m2": 38.6, "lowest_plasma_frequency_eV": 1.23, "highest_plasma_frequency_eV": 3.08, "resistivity_times_mean_free_path_along_best_axis_1e-16_ohm_m2": 23.1, "resistivity_times_mean_free_path_along_worst_axis_1e-16_ohm_m2": 102}, "ground_state": {"method": "r²SCAN", "program": "dft", "energy_above_hull_meV_per_atom": 65, "magnetic_order": "none"}, "notes_on_the_results": {"notes": ["The plasma frequency is 3.08 eV along b, 2.08 at 10° from the normal to the bc plane and 1.23 at 10° from c, with a root mean square of 2.26. On their own k-mesh, these sums have 0.34 states per eV and atom at the Fermi level.", "The resistivity times λ is 23.1 × 10⁻¹⁶ Ω m² along b, 40.6 at 10° from the normal to the bc plane and 102 at 10° from c, with a harmonic mean of 38.6."]}, "run_times": {"this_property": ["r²SCAN single point with band energies, 11 runs (10 atoms, 192 k-points): from 11 s (bands at 95 k-points) to 39 s (bands at 1,794 k-points) on 16 vCPUs (AMD EPYC), summing to 4.5 min.", "BoltzTraP2, band interpolation and Boltzmann transport, 4 runs (10 atoms, 4 bands): from 3 s (95 irreducible k-points) to 12 s (1,794 irreducible k-points) on 4 vCPUs (AMD EPYC), summing to 22 s.", "BoltzTraP2, band interpolation and Boltzmann transport (10 atoms, 4 bands, 4,992 irreducible k-points): 54 s on 32 vCPUs (AMD EPYC).", "Together these used 1.7 vCPU-hours."]}}